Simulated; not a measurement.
{"formula": "Na3MgIn3I8", "space_group": "R-3m", "property": "electric field gradients and quadrupole couplings", "method": {"name": "r²SCAN+rVV10", "program": "dft", "known_error": "In our tests on 74 crystals, 83 quadrupole couplings of various elements lay typically 10% from the measured ones, and within 25% four times in five, though small ones can be far off."}, "notes": ["The gradients are for atoms at rest. Vzz is the tensor's principal value of largest size. A coupling is the size of eQVzz/h, for the isotope's tabulated quadrupole moment Q (Stone, IAEA, INDC(NDS)-0833, 2021). A site's number counts its element's sites in the structure's order.", "Spin–orbit coupling is left out, which can move the gradients at and beside In and I. In our tests it moved some heavy elements' by next to nothing, and Bi's in Bi₂Se₃ by over half.", "The remaining notes are on the crystal's structure and ground state.", "The gap of a halide in r²SCAN+rVV10 is typically 25 to 35% too narrow, by our tests."], "structure": {"cell": {"a": 9.069, "c": 24.196}, "sites": [["Na", "9d", 0.5, 0, 0.5], ["Mg", "3b", 0, 0, 0.5], ["In", "9e", 0.5, 0, 0], ["I", "6c", 0, 0, 0.241], ["I", "18h", 0.1556, 0.8444, 0.5699]], "relaxed_in": "r²SCAN+rVV10", "starting_structure": "a calculated one from the Alexandria database"}, "values": {"sites": {"Na": {"Vzz_1e21_V_per_m2": 0.159, "asymmetry": 0.45, "isotope": "23Na", "quadrupole_coupling_size_MHz": 0.399, "highest_NQR_line_MHz": 0.206}, "Mg": {"Vzz_1e21_V_per_m2": 0.019, "asymmetry": 0.0, "isotope": "25Mg", "quadrupole_coupling_size_MHz": 0.093, "highest_NQR_line_MHz": 0.028}, "In": {"Vzz_1e21_V_per_m2": -2.12, "asymmetry": 0.67, "isotope": "115In", "quadrupole_coupling_size_MHz": 39.6, "highest_NQR_line_MHz": 6.36}, "I1": {"Vzz_1e21_V_per_m2": 4.79, "asymmetry": 0.0, "Vzz_axis": "along c", "isotope": "127I", "quadrupole_coupling_size_MHz": 79.8, "highest_NQR_line_MHz": 23.9}, "I2": {"Vzz_1e21_V_per_m2": 6.61, "asymmetry": 0.71, "Vzz_axis": "towards a neighbouring Mg", "isotope": "127I", "quadrupole_coupling_size_MHz": 110, "highest_NQR_line_MHz": 30.5}}}, "ground_state": {"method": "r²SCAN+rVV10", "program": "dft", "energy_above_hull_meV_per_atom": 52, "magnetic_order": "none"}, "notes_on_the_results": {"notes": ["By Löwdin's projections, I1's p orbital along the axis of Vzz holds 1.79 electrons, and the two across it 1.83 each on average; I2's p orbital along the axis of Vzz holds 1.85 electrons, and the two across it 1.84 each on average. These counts move charge from anions to cations, so they compare only between sites with like neighbours, and to about 0.03 electron. In our tests an imbalance of under 0.2 electron followed the gradient poorly."]}, "run_times": {"this_property": ["r²SCAN+rVV10 single point with electric field gradients (15 atoms, 4×4×4 k-mesh): 35 s on 4 vCPUs (Intel Xeon).", "r²SCAN+rVV10 single point (15 atoms, 4×4×4 k-mesh): 54 s on 4 vCPUs (Intel Xeon).", "Together these used 5.9 vCPU-minutes."]}}